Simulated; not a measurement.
{"fragment": "AlClF2", "formula": "AlClF2", "face": "RhAl(110)", "about": "Part of a network of reactions for the thermal atomic layer deposition of RhAl on itself. The slab was cut from the crystal at rev-vdW-DF2's lattice (a = 2.990 Å), and is 6.4 Å thick, with its lowest 50% of atoms held and Al and Rh outermost. In rev-vdW-DF2 it had the lowest surface energy of 8 endings of 5 low-index faces that aren't polar, each in its smallest cell, at chemical potentials midway between those of the film's equilibria with its two neighbouring solids. In rev-vdW-DF2's tests of this slab with Cl, CO and an adatom, a finer k-mesh than the energies' moved an energy of adsorption by up to 0.04 eV (2.3%), a wider cell (where the site was the same) by 0.009 eV (0.5%), and more held layers by 0.06 eV (3.7%), where the percentages are of those energies' mean size.", "method": "Plane-wave PAW DFT. rev-vdW-DF2 made the structures and vibrations, from starts that learned potentials proposed, and r²SCAN+rVV10, optB88-vdW and RPBE are single points on those structures. optB88-vdW is close kin to rev-vdW-DF2, so their agreement shows little, and RPBE has no dispersion, so it binds large fragments too weakly. A star marks what is adsorbed. Each fragment is alone in its cell on a clean face, where a film that grows is crowded and rough. Energies are electronic, with no zero-point energy unless they say so. The slab is Al32Rh32, with its lowest 32 atoms held, in a cell of 1.01 nm² by 22.5 Å, with a dipole correction. Its k-mesh is 2×2 shifted for structures and 3×3 for energies, which are extrapolated from a Gaussian smearing of 0.2 eV. Each energy had a search for lower electronic states. rev-vdW-DF2's also tested for a magnet, and the other methods have spin only where it found one. Free molecules and solids were relaxed in rev-vdW-DF2 too, in cells and meshes of their own, and each method has one cutoff for them and the slab. Atoms count as bonded within 1.22 times the sum of their covalent radii plus 0.1 Å, and hollows of different stacking aren't told apart. Wavenumbers are with the slab held still, so by the reduced mass the stretch of a bond to one of its atoms is too low, by up to about half where that atom is much the lighter.", "search": "The learned potential PET-MAD relaxed 112 starts, which were made by docking it at random sites. It then tried 64 changes to the lowest. Another learned potential relaxed 144 more starts. DFT relaxed 5 of the proposed structures.", "known_errors": ["Against 9 binding energies of H, O and small molecules on Ru, Rh and Ir, derived from measurements, the mean absolute error was 0.33 eV (29% of the mean size) in rev-vdW-DF2, 0.49 (43%) in r²SCAN+rVV10, 0.33 (29%) in optB88-vdW and 0.29 (25%) in RPBE. In rev-vdW-DF2, all of them were too strong. RPBE's error is mostly that of NH₃ and two alkanes, which it binds too weakly or not at all. In rev-vdW-DF2, 7 differences between them of over 0.2 eV (0.61 on average) were 25% off, and 100% had the right sign. So rev-vdW-DF2 missed our pass mark (0.2 eV and 25%, with differences under 50% off and 85% right in sign). Trends between faces are barely tested. No measured case had a halogen, a precursor or a large ligand, or was on Mo or a compound.", "In all 26 whole reactions that were checked against tabulated enthalpies (of metal halides, carbonyls and RuO₄), all four methods put the way from the gaseous precursor to the film too far uphill, by a mean 1.6 to 1.9 eV a molecule (47% to 57% of the mean size). Their spread doesn't show this error, and how it's shared among the steps is unknown.", "A random 75 early fragments were searched again, about three times as hard and from another seed. In rev-vdW-DF2 that found a state over 0.1 eV lower (3% of a mean formation energy) in 6 of them, by at most 0.8 eV. The larger ones among them had had about 50 to 65 starts on PET-MAD, where later ones have 112."], "first_starts_that_became_something_else_on_PET-MAD": {"AlF2* + Cl*": 14}, "adsorption_energy_eV": {"reaction": "AlClF2(g) → AlClF2*", "rev-vdW-DF2": -2.02, "r²SCAN+rVV10": -2.29, "optB88-vdW": -2.05, "RPBE": -1.2, "range": "1.09 eV, 58% of their mean size (0.27 eV without RPBE)", "signs": "agree"}, "formation_energy_eV": {"reaction": "Al(solid) + HCl(g) + 2 HF(g) → AlClF2* + 1.5 H2(g)", "rev-vdW-DF2": -5.51, "r²SCAN+rVV10": -5.87, "optB88-vdW": -5.86, "RPBE": -4.51, "range": "1.36 eV, 25% of their mean size (0.36 eV without RPBE)", "signs": "agree"}, "desorption": {"about": "Whole, by detailed balance with an ideal gas, assuming that every collision sticks with no barrier, on 15 sites a nm². It may react sooner. The adsorbate's atoms vibrate harmonically on a rigid slab, with imaginary modes and those under 50 cm⁻¹ raised to that, which understates the entropy of what is loosely bound.", "°C": [200, 300, 400], "rev-vdW-DF2_zero_point_change_on_adsorbing_eV": 0.02, "free_energy_of_adsorption_at_10_Pa_eV": {"rev-vdW-DF2": [-0.72, -0.46, -0.2], "r²SCAN+rVV10": [-0.99, -0.73, -0.47], "optB88-vdW": [-0.74, -0.48, -0.22], "RPBE": [0.11, 0.37, 0.63]}, "log10_rate_constant_per_s": {"rev-vdW-DF2": [-3.7, -0.2, 2.3], "r²SCAN+rVV10": [-6.6, -2.5, 0.3], "optB88-vdW": [-4.0, -0.4, 2.1], "RPBE": [5.1, 7.1, 8.5], "range": [11.7, 9.6, 8.2], "range_without_RPBE": [2.9, 2.3, 2.0]}}, "in_rev-vdW-DF2": {"bonded": "Al to 1 Al and 2 Rh; Cl to 1 Rh; F to 1 Al", "bonds_to_the_slab_Å": {"Al1–Rh(s)": [2.45, 3.16], "Al1–Al(s)": [2.83], "Cl2–Rh(s)": [2.58], "F4–Al(s)": [1.89]}, "own_bonds_Å": {"Al1–Cl2": 2.27, "Al1–F3": 1.66, "Al1–F4": 1.83}, "bader_charge_e": -0.2, "bader_charges_e": {"Al1": 2.31, "Cl2": -0.69, "F3": -0.87, "F4": -0.95}, "work_function_eV": {"clean": 5.05, "with_it": 5.81}, "d_band_centre_of_the_bonded_atoms_when_clean_eV": -1.61, "largest_move_of_a_slab_atom_Å": 0.21, "wavenumbers_cm-1": "52 69 87 122 166 188 204 238 344 356 485 812", "poses_and_their_eV_above_it_on_the_structures_mesh": [["Al to 2 Al and 1 Rh; F to 1 Al (×2)", -0.03], ["Al to 1 Al and 2 Rh; Cl to 1 Rh; F to 1 Al", 0.0], ["Al to 2 Al and 1 Rh; Cl to 1 Al; F to 1 Al", 0.09], ["Al to 2 Al and 1 Rh; F to 1 Al (×2)", 0.1]], "structure_Å": "Al1 0.00 0.00 2.15; Cl2 0.61 2.17 2.43; F3 -0.69 -0.52 3.57; F4 1.72 -0.60 2.07; Al(s) 1.95 -0.56 0.19; Rh(s) -0.70 -0.47 -0.15; Rh(s) 1.04 1.94 -0.10"}, "doubts": ["Some of these results are doubtful; see the notes after them."], "notes_on_the_results": {"doubts": ["In DFT 1 of its 5 starts didn't stay whole, and the lowest of those became AlF2* + Cl*, so this minimum may be a high and short-lived one, whose energy is no guide to how strongly the face binds it."]}, "run_times": ["a search for a fragment's poses with the learned potential PET-MAD (68 atoms): 284 s on 16 vCPUs (AMD EPYC).", "relaxations with a learned potential, and not DFT (68 atoms): 15 s on one shared H100.", "rev-vdW-DF2 relaxation of a slab, 6 runs (64 to 68 atoms): 21 to 71 s each on 16 vCPUs (AMD EPYC).", "rev-vdW-DF2 single point on a slab, with a search for lower electronic states, 4 runs (64 to 68 atoms): 12 to 181 s each on 16 vCPUs (AMD EPYC, Intel Xeon).", "r²SCAN+rVV10 single point on a slab, with a search for lower electronic states, 2 runs (64 to 68 atoms): 55 to 119 s each on 16 vCPUs (AMD EPYC, Intel Xeon).", "optB88-vdW single point on a slab, with a search for lower electronic states, 2 runs (64 to 68 atoms): 19 to 43 s each on 16 vCPUs (AMD EPYC).", "RPBE single point on a slab, with a search for lower electronic states, 2 runs (64 to 68 atoms): 16 to 25 s each on 16 vCPUs (AMD EPYC, Intel Xeon).", "rev-vdW-DF2 force constants of an adsorbate by finite differences in the DFT code (68 atoms): 318 s on 16 vCPUs (Intel Xeon)."]}